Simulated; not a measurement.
{"formula": "Y3Mg3RhCuAu", "space_group": "P-6", "property": "Bader charges", "method": {"name": "r²SCAN, with Bader's analysis of the density", "program": "our DFT code", "known_error": "In our tests on over 100 crystals, our DFT code's and VASP's mean charges of an element differed by 0.01 e in the median, and by about 0.3 e at most, in perchlorates, where our DFT code's match a calculation with all the electrons."}, "notes": ["A Bader charge is not an oxidation state: in a salt it's usually smaller, and in an alloy it also counts how the atoms share the space.", "Our own script averages the atoms' charges, and gives any maximum of the density on a bond between two like atoms of a non-metal or metalloid to those atoms.", "Electrons between the atoms, as in an electride, count as an atom's unless the density has a maximum there.", "The values leave out spin–orbit coupling."], "structure": {"cell": {"a": 7.541, "c": 3.931}, "sites": [["Y", "3j", 0.3159, 0.0721, 0], ["Mg", "3k", 0.0901, 0.6648, 0.5], ["Rh", "1b", 0, 0, 0.5], ["Cu", "1c", "1/3", "2/3", 0], ["Au", "1f", "2/3", "1/3", 0.5]], "relaxed_in": "r²SCAN", "starting_structure": "a calculated one from the Open Quantum Materials Database"}, "values": {"mean_charges_e": {"Y": 1.56, "Mg": 1.31, "Rh": -3.05, "Cu": -3.0, "Au": -2.55}, "mean_basin_volumes_Å3": {"Y": 17.2, "Mg": 8.5, "Rh": 38.3, "Cu": 39.1, "Au": 39.1}}, "ground_state": {"method": "r²SCAN", "program": "our DFT code", "energy_above_hull_meV_per_atom": 0, "magnetic_order": "none"}, "run_times": {"this_property": ["Our DFT code, r²SCAN single point with Bader charges (9 atoms, 588 k-points): 37 s on 4 vCPUs (AMD EPYC)."]}}